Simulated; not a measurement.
{"material": "amorphous SiO₂/largely crystalline HfO₂ with an oxide layer of 50% Sc and 50% W", "family": "dipole layers between amorphous silica and largely crystalline hafnia", "design": {"dopant": "W", "codopant": "Sc", "share": 50}, "added_cations_1e14_per_cm2": {"Sc": 3.63, "W": 3.63}, "method": "Learned potentials made this structure. NEP89 quenched the two films, and PET-MAD relaxed them, and then, with every mass set to 25 u, melted the middle of the stack at 5000 K, held it at 3200 K for 4.5 ps, cooled it to 1400 K in 9 ps and then to 100 K, and relaxed it. r²SCAN at 500 eV (PAW, Γ point, dipole correction) then relaxed it for up to 12 steps, towards 0.12 eV/Å. Atoms tagged 0 stayed where the potentials put them, and those tagged 2 moved as one body. The undoped stacks' and crystalline oxides' values were calculated beforehand in the DFT code, with the same PAW files. A threshold shift is the vacuum step of a blank, which is the same stack with a layer of HfO₂, less this stack's.", "check_against_measurements": "This method missed its check: for six elements, differences between mean shifts were 0.32 V off, where 0.25 was allowed and predicting no change gives 0.44. That supports a large change's direction, and not its size. The other quantities are unchecked. Measured with Sc alone, in other stacks: −0.05 V for a whole film of its oxide, with fixed charge taken out (Adachi et al., ECS Transactions 11(4), 157, 2007). No measured shift was compared for W.", "limits": "There is no silicon channel, gate metal or fixed charge, and the layer was put at the interface by hand. The potentials have no explicit long-range electrostatics. PET-MAD's energies favour large dipoles more than r²SCAN's do, so it probably exaggerates differences between layers. The slab's free faces can set its gap. The melt's height is fixed by an assumed volume for each oxide, which the added thickness mostly repeats.", "note": "This is one small glass. Its step scatters from glass to glass by 0.6 to 1.2 V, depending on the layer, so only the mean of many is a prediction. A state's shares are as the DFT code divides it among the atoms, and another division would give other shares.", "zero_of_the_shifts": "The blank only adds HfO₂ to HfO₂, which should shift nothing, yet its vacuum step lies 0.26 ± 0.05 V from that of the stack with no layer, for an unknown cause. So the zero of these shifts is unsure by about that much, and those from the blank were mostly more negative than the measured ones. This layer's mean shift is negative from the blank and positive from the stack with no layer, so the calculation doesn't show which way it moves a threshold.", "threshold_shift_of_all_cells_V": {"mean": -0.121, "standard_error": 0.074, "cells": 128, "mean_from_the_stack_with_no_layer": 0.144}, "r2SCAN": {"vacuum_step_hafnia_less_silica_eV": -1.016, "slab_gap_eV": 2.643, "highest_filled_state_shares": {"O": 0.94, "Si": 0.02, "Hf": 0.02, "W": 0.0, "Sc": 0.02}, "lowest_empty_state_shares": {"O": 0.39, "Si": 0.0, "Hf": 0.02, "W": 0.58, "Sc": 0.01}, "threshold_shift_V": -0.61, "largest_force_left_eV_per_angstrom": 0.109, "dopants": {"Sc": {"effective_coordination_number": 4.75, "oxygen_bond_angstrom": 2.071, "share_of_its_oxygens_on_Si": 0.35, "share_of_its_oxygens_on_Hf": 0.6}, "W": {"effective_coordination_number": 4.54, "oxygen_bond_angstrom": 1.837, "share_of_its_oxygens_on_Si": 0.24, "share_of_its_oxygens_on_Hf": 0.41}}, "Si_O_Si_bridges": 41, "oxygens_on_one_Si": 14, "O_O_bonds": 0}, "structure_from_the_learned_potentials": {"cell_angstrom": [10.5, 10.5, 30.0], "elements": "O Si O O O O O O O O O O O Si Si Si O O Si Si O O O O Si Si O Si Si O Si O Si O O O O Si O Si Si O O O Si O O O O O Si O O O O O O O Si O Si O Si O O Si Si Si Si O O O O Hf O O O Hf O O O Hf O O Hf O O Hf Hf O O Hf O O O O Hf O O O O Hf Hf O Hf O Hf Hf O Hf O O O Hf O O Hf O O Hf O O O Hf Hf O Hf O O O O Hf Hf O O Hf O O O O O Hf O O W O O Sc O O O Sc O O Sc Sc O O W O O O O W O O O W O O", "tags": "10011000111011110011001000001110011011000111110101101001111000011100110012112122211122112221111112212122222121121222112122112111221221122111222111111111111111111111111111", "positions_angstrom": [[6.644, 0.751, 12.43], [8.002, 7.991, 6.173], [7.133, 3.147, 7.544], [7.938, 6.563, 9.603], [1.566, 6.592, 10.809], [8.863, 3.274, 5.636], [6.727, 7.056, 5.786], [1.797, 2.548, 8.623], [9.78, 8.022, 12.723], [2.6, 7.818, 12.906], [9.606, 4.646, 15.939], [3.029, 1.208, 6.709], [8.755, 2.024, 13.091], [10.035, 9.077, 11.551], [1.206, 2.669, 14.624], [2.214, 8.598, 16.427], [7.755, 9.486, 5.511], [6.931, 1.698, 5.287], [7.365, 5.04, 11.917], [3.343, 0.294, 14.466], [6.109, 5.636, 7.919], [7.339, 0.576, 7.648], [0.595, 4.457, 9.601], [2.779, 5.827, 8.525], [5.842, 5.8, 6.332], [6.678, 1.872, 8.414], [9.803, 2.257, 8.092], [6.895, 0.259, 6.089], [4.678, 9.071, 9.671], [1.089, 9.56, 11.554], [2.601, 9.192, 12.002], [10.271, 7.116, 8.304], [10.006, 3.238, 6.773], [4.714, 2.104, 11.327], [6.305, 4.386, 12.992], [5.298, 10.439, 6.091], [6.279, 5.071, 10.575], [5.923, 1.103, 11.032], [10.113, 4.796, 7.219], [2.876, 5.554, 6.925], [8.895, 7.682, 8.963], [6.969, 1.895, 9.998], [0.548, 3.078, 13.139], [5.661, 10.157, 10.338], [8.159, 0.536, 12.929], [0.103, 1.996, 15.607], [8.03, 8.326, 7.758], [3.018, 4.736, 10.838], [1.516, 6.285, 6.34], [2.044, 7.062, 15.865], [9.738, 2.944, 12.196], [4.183, 9.732, 8.257], [7.399, 6.085, 14.928], [0.881, 2.665, 6.124], [4.234, 6.1, 6.201], [9.472, 8.646, 10.092], [3.35, 10.317, 12.882], [3.411, 8.876, 10.636], [1.913, 5.37, 9.799], [3.01, 3.944, 6.732], [10.464, 6.344, 6.88], [6.355, 4.455, 5.517], [4.367, 0.51, 7.294], [5.33, 4.924, 18.987], [2.508, 1.701, 14.467], [6.358, 6.262, 9.393], [2.219, 2.569, 7.043], [7.271, 3.165, 5.931], [0.327, 2.847, 9.318], [5.434, 7.602, 9.54], [9.401, 7.14, 5.874], [5.075, 1.674, 8.197], [7.404, 7.389, 21.036], [9.072, 10.103, 24.285], [0.204, 7.325, 21.04], [0.363, 1.561, 20.937], [5.572, 8.64, 22.892], [9.046, 6.032, 20.549], [2.072, 0.863, 22.705], [2.073, 3.388, 22.893], [7.322, 0.897, 24.661], [3.524, 8.391, 19.34], [9.361, 9.681, 19.45], [0.063, 4.808, 20.482], [7.321, 7.521, 23.181], [3.82, 6.148, 24.652], [3.786, 2.004, 21.149], [8.39, 6.06, 16.793], [2.072, 10.105, 24.286], [3.823, 8.955, 24.712], [9.07, 0.857, 22.702], [5.728, 6.281, 20.544], [7.342, 2.176, 21.058], [4.839, 0.447, 15.095], [6.077, 8.153, 14.108], [0.627, 3.596, 17.967], [7.137, 3.319, 19.29], [3.822, 0.897, 24.656], [2.072, 8.638, 22.894], [1.754, 9.476, 19.917], [5.573, 6.114, 22.7], [2.221, 0.775, 20.581], [3.822, 2.272, 23.186], [9.072, 3.383, 22.896], [5.572, 4.857, 24.282], [7.319, 3.707, 24.711], [3.82, 7.524, 23.183], [1.714, 5.901, 20.655], [7.321, 8.955, 24.708], [9.294, 2.8, 16.883], [3.76, 6.957, 21.006], [0.323, 3.704, 24.711], [2.639, 4.184, 19.902], [5.573, 10.106, 24.285], [9.074, 8.634, 22.893], [0.319, 6.145, 24.661], [8.967, 0.831, 20.446], [4.768, 5.864, 15.302], [9.075, 6.107, 22.7], [0.705, 5.804, 15.237], [2.066, 6.112, 22.702], [3.823, 3.707, 24.711], [8.225, 4.368, 17.942], [6.723, 0.173, 15.783], [0.322, 7.518, 23.186], [3.384, 4.357, 17.243], [5.515, 0.949, 20.56], [7.344, 4.882, 20.589], [0.323, 8.954, 24.713], [7.321, 6.148, 24.653], [0.942, 5.832, 13.265], [2.072, 4.856, 24.284], [7.321, 2.27, 23.187], [8.962, 7.022, 18.66], [5.525, 7.826, 19.314], [0.322, 2.269, 23.185], [5.572, 3.389, 22.891], [8.771, 2.056, 18.851], [4.579, 6.373, 12.511], [3.523, 8.645, 17.403], [5.575, 0.863, 22.704], [9.072, 4.855, 24.285], [0.32, 0.895, 24.657], [7.097, 10.228, 20.34], [5.175, 5.132, 17.076], [4.094, 10.097, 20.268], [8.027, 10.077, 14.263], [0.308, 8.4, 18.962], [6.42, 6.449, 17.234], [7.4, 6.574, 12.479], [6.032, 3.769, 16.582], [4.595, 3.934, 11.916], [2.485, 9.657, 15.228], [10.265, 2.336, 10.746], [7.448, 8.756, 19.053], [8.418, 7.848, 14.05], [3.186, 4.549, 13.241], [1.637, 4.065, 15.313], [5.837, 6.435, 13.889], [9.609, 7.199, 15.572], [0.87, 8.969, 17.221], [7.062, 9.468, 17.229], [5.67, 2.072, 18.957], [2.511, 6.024, 12.402], [8.793, 4.27, 11.815], [1.969, 6.973, 19.038], [2.518, 1.655, 18.66], [2.309, 3.395, 18.36], [9.104, 10.366, 11.84], [7.75, 1.757, 16.217]]}, "structure_after_r2SCAN": {"cell_angstrom": [10.5, 10.5, 30.0], "elements": "O Si O O O O O O O O O O O Si Si Si O O Si Si O O O O Si Si O Si Si O Si O Si O O O O Si O Si Si O O O Si O O O O O Si O O O O O O O Si O Si O Si O O Si Si Si Si O O O O Hf O O O Hf O O O Hf O O Hf O O Hf Hf O O Hf O O O O Hf O O O O Hf Hf O Hf O Hf Hf O Hf O O O Hf O O Hf O O Hf O O O Hf Hf O Hf O O O O Hf Hf O O Hf O O O O O Hf O O W O O Sc O O O Sc O O Sc Sc O O W O O O O W O O O W O O", "tags": "10011000111011110011001000001110011011000111110101101001111000011100110012112122211122112221111112212122222121121222112122112111221221122111222111111111111111111111111111", "positions_angstrom": [[6.56, 0.776, 12.432], [8.002, 7.991, 6.173], [7.133, 3.147, 7.544], [7.934, 6.558, 9.591], [1.517, 6.639, 10.758], [8.863, 3.274, 5.636], [6.727, 7.056, 5.786], [1.797, 2.548, 8.623], [9.697, 8.093, 12.714], [2.51, 7.875, 12.893], [9.326, 4.708, 15.83], [3.029, 1.208, 6.709], [8.639, 2.088, 13.033], [9.964, 9.128, 11.53], [0.993, 2.735, 14.614], [1.894, 8.697, 16.332], [7.755, 9.486, 5.511], [6.931, 1.698, 5.287], [7.256, 5.129, 11.924], [3.108, 0.362, 14.408], [6.109, 5.636, 7.919], [7.339, 0.576, 7.648], [0.569, 4.474, 9.57], [2.779, 5.827, 8.525], [5.842, 5.8, 6.332], [6.678, 1.872, 8.414], [9.803, 2.257, 8.092], [6.895, 0.259, 6.089], [4.659, 9.088, 9.679], [1.018, 9.586, 11.475], [2.52, 9.229, 11.959], [10.271, 7.116, 8.304], [10.006, 3.238, 6.773], [4.683, 2.174, 11.294], [6.196, 4.5, 13.008], [5.298, 10.439, 6.091], [6.211, 5.119, 10.566], [5.872, 1.146, 11.02], [10.113, 4.796, 7.219], [2.876, 5.554, 6.925], [8.895, 7.682, 8.963], [6.955, 1.903, 9.999], [0.4, 3.174, 13.122], [5.62, 10.193, 10.343], [8.088, 0.585, 12.899], [-0.134, 2.076, 15.578], [8.03, 8.326, 7.758], [2.911, 4.728, 10.865], [1.516, 6.285, 6.34], [1.754, 7.153, 15.789], [9.621, 3.021, 12.154], [4.183, 9.732, 8.257], [7.165, 6.257, 14.886], [0.881, 2.665, 6.124], [4.234, 6.1, 6.201], [9.413, 8.684, 10.076], [3.193, 10.407, 12.824], [3.385, 8.888, 10.633], [1.878, 5.391, 9.784], [3.01, 3.944, 6.732], [10.464, 6.344, 6.88], [6.355, 4.455, 5.517], [4.367, 0.51, 7.294], [4.981, 5.031, 18.873], [2.288, 1.771, 14.438], [6.344, 6.29, 9.383], [2.219, 2.569, 7.043], [7.271, 3.165, 5.931], [0.317, 2.862, 9.31], [5.434, 7.637, 9.527], [9.401, 7.14, 5.874], [5.075, 1.674, 8.197], [7.002, 7.485, 20.919], [8.651, 10.186, 24.176], [-0.194, 7.424, 20.934], [-0.051, 1.662, 20.832], [5.151, 8.723, 22.783], [8.662, 6.134, 20.453], [1.651, 0.946, 22.596], [1.652, 3.471, 22.785], [6.902, 0.98, 24.552], [3.132, 8.504, 19.253], [8.962, 9.758, 19.386], [-0.326, 4.913, 20.364], [6.9, 7.604, 23.073], [3.4, 6.231, 24.544], [3.37, 2.115, 21.038], [8.138, 6.134, 16.732], [1.652, 10.188, 24.178], [3.402, 9.038, 24.604], [8.649, 0.94, 22.594], [5.328, 6.377, 20.435], [6.936, 2.278, 20.944], [4.591, 0.516, 15.045], [5.877, 8.322, 13.982], [0.276, 3.766, 17.905], [6.776, 3.416, 19.178], [3.402, 0.98, 24.548], [1.652, 8.721, 22.786], [1.355, 9.583, 19.817], [5.152, 6.197, 22.591], [1.807, 0.888, 20.467], [3.401, 2.356, 23.077], [8.651, 3.466, 22.788], [5.151, 4.94, 24.173], [6.898, 3.79, 24.603], [3.4, 7.607, 23.075], [1.319, 6.012, 20.545], [6.9, 9.038, 24.6], [8.987, 2.875, 16.795], [3.349, 7.065, 20.9], [-0.097, 3.787, 24.603], [2.282, 4.307, 19.8], [5.152, 10.189, 24.176], [8.653, 8.717, 22.785], [-0.101, 6.228, 24.553], [8.557, 0.917, 20.344], [4.536, 6.08, 15.199], [8.655, 6.19, 22.592], [0.458, 5.858, 15.161], [1.646, 6.195, 22.594], [3.402, 3.79, 24.603], [7.91, 4.435, 17.834], [6.488, 0.224, 15.64], [-0.099, 7.601, 23.078], [3.093, 4.496, 17.159], [5.103, 1.072, 20.444], [6.963, 4.982, 20.473], [-0.098, 9.037, 24.604], [6.901, 6.231, 24.544], [0.807, 5.895, 13.203], [1.651, 4.939, 24.176], [6.9, 2.353, 23.078], [8.639, 7.12, 18.565], [5.125, 7.911, 19.208], [-0.098, 2.352, 23.077], [5.151, 3.472, 22.782], [8.395, 2.125, 18.736], [4.463, 6.411, 12.384], [3.186, 8.749, 17.324], [5.154, 0.946, 22.596], [8.651, 4.938, 24.177], [-0.101, 0.978, 24.548], [6.674, 10.338, 20.192], [4.869, 5.268, 16.967], [3.689, 10.218, 20.156], [7.945, 10.133, 14.232], [-0.074, 8.518, 18.837], [6.171, 6.52, 17.189], [7.28, 6.678, 12.438], [5.696, 3.892, 16.448], [4.506, 3.982, 11.95], [2.21, 9.72, 15.11], [10.202, 2.401, 10.732], [7.061, 8.839, 18.956], [8.29, 7.962, 14.003], [3.07, 4.626, 13.267], [1.415, 4.133, 15.306], [5.653, 6.596, 13.819], [9.4, 7.259, 15.53], [0.544, 9.104, 17.101], [6.79, 9.531, 17.092], [5.281, 2.208, 18.849], [2.403, 6.076, 12.388], [8.681, 4.352, 11.806], [1.569, 7.077, 18.922], [2.142, 1.794, 18.553], [1.966, 3.538, 18.246], [9.041, 10.426, 11.81], [7.467, 1.839, 16.07]]}, "run_times": ["melt and quench of 2 cells with the learned potential PET-MAD, 64 runs (170 atoms): 4,254 to 5,451 s each on 4 vCPUs (AMD EPYC).", "r²SCAN relaxation, 128 runs (170 atoms): 150 to 1,060 s each on 16 vCPUs (AMD EPYC, Intel Xeon).", "HSE06 single point, 4 runs (170 atoms): 448 to 1,343 s each on 16 vCPUs (AMD EPYC, Intel Xeon)."]}